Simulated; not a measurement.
{"formula": "NaMnS2", "space_group": "Pmn2_1", "property": "relaxed structure and formation energy", "method": {"name": "r²SCAN", "program": "dft", "known_error": "On compounds other than oxides and halides in our tests, it missed measured formation enthalpies by 0.06 eV per atom and volumes by 1.6% on average. Its competing phases and elements may have used any of our builds. Put on one zero, their energies agreed within 0.13 meV per atom in nine of ten, but about one magnetic run in fifty ended in another state."}, "notes": ["A learned potential took the relaxation's first steps, and DFT finished it. No distortion of lower symmetry was looked for, except any that an order of spins or orbitals brings, so the crystal may be unstable against one.", "The hull is built from a list of measured and predicted phases of these elements, in the same method. Most of those were relaxed by a learned potential and then loosely by DFT, which in a few left the potential's cell as it was.", "In our tests the cohesive energies of 22 transition metals missed by 0.4 eV per atom on average, and a compound carries its elements' errors in proportion.", "A label such as S1 counts that element's sites, in the structure's order.", "The formation energy is relative to bcc Na, antiferromagnetic δ-Mn (lower in r²SCAN than its usual form) and orthorhombic S₈.", "Its gap is called direct or indirect in the zone of the magnetic cell, which is twice as large as the crystal's primitive cell and folds its bands.", "r²SCAN can choose the wrong magnetic order, or give one to a crystal that really has none."], "caution": "Some of these results are doubtful; see the notes after them.", "values": {"formation_energy_eV_per_atom": -1.147, "energy_above_hull_meV_per_atom": 0, "cohesive_energy_eV_per_atom": 3.7, "band_gap_eV": 0.58, "gap_is_direct": false, "least_direct_gap_eV": 0.64, "density_g_per_cm3": 3.1, "volume_Å3_per_atom": 19.01, "magnetic_order": "antiferromagnetic", "kind_of_order_is_decided_in_this_method": true, "net_moment_μB_per_formula_unit": 0.0, "dimensions_of_bonding": 3, "is_polar": true, "nearest_neighbours_Å": {"Mn–S": 2.35, "Na–S": 2.82}, "neighbours": {"Na": "6 S at 2.82 to 2.94 Å [NaS₆ octahedron, angles 74 to 105°]", "Mn": "6 S (4 at 2.35, 1 at 2.57 and 1 at 3.23 Å) [MnS₆ octahedron, uneven bonds, angles 78 to 97°]", "S1": "2 Mn at 2.35 Å (94° apart) and 4 Na (2 at 2.85, 1 at 2.87 and 1 at 2.94 Å)", "S2": "4 Mn (2 at 2.35, 1 at 2.57 and 1 at 3.23 Å) and 2 Na at 2.82 Å"}, "shortest_distances_of_other_pairs_Å": {"Na–Na": 3.44, "Mn–Mn": 3.44, "Na–Mn": 3.79}, "lowest_mixture_of_other_formulas": [{"formula": "Na2Mn3S6", "space_group": "C2/m", "share_of_atoms": 0.458, "formation_energy_eV_per_atom": -1.027, "structure_is_from": "Alexandria"}, {"formula": "Na2Mn2S3", "space_group": "C2/c", "share_of_atoms": 0.292, "formation_energy_eV_per_atom": -1.247, "structure_is_from": "the Materials Project"}, {"formula": "Na2MnS3", "space_group": "C2/m", "share_of_atoms": 0.25, "formation_energy_eV_per_atom": -1.087, "structure_is_from": "Alexandria"}], "energy_above_that_mixture_meV_per_atom": -40}, "structure": {"cell": {"a": 3.44, "b": 7.659, "c": 5.774}, "sites": [["Na", "2a", 0, 0.1265, 0], ["Mn", "2a", 0, 0.6213, 0.0092], ["S", "2a", 0, 0.1698, 0.4937], ["S", "2a", 0, 0.5841, 0.4512]], "relaxed_in": "r²SCAN", "before_relaxation": {"source": "a guess, made by putting other elements into another crystal's structure, and relaxing or resizing it with learned potentials", "space_group": "Pmn2_1", "cell": {"a": 3.45, "b": 7.644, "c": 5.925}, "sites": [["Na", "2a", 0, 0.1278, 0], ["Mn", "2a", 0, 0.6221, 0.0065], ["S", "2a", 0, 0.1683, 0.4889], ["S", "2a", 0, 0.5829, 0.4365]]}}, "notes_on_the_results": {"notes": ["Through its 6 S, Na shares edges with 6 Na and 6 Mn, and corners with 2 Na (Na–S–Na 167°) and 4 Mn. Through its 6 S, Mn shares edges with 6 Na and 6 Mn, and corners with 4 Na and 2 Mn (Mn–S–Mn 169°).", "Another structure of this formula, one built by analogy with a form of NaVS₂, in space group C2/m, lies 14 meV per atom above the crystal.", "The relaxed crystal is itself among the listed phases, one built by analogy with a form of NaMnO₂.", "Without a U, the gap in r²SCAN of a compound with moments on an open d shell can be several times too narrow."]}, "run_times": {"relaxation_and_ground_state": ["The learned potential PET-OMat, first guess at the structure, which DFT may not use (8 atoms): 9 s on 4 vCPUs (AMD EPYC).", "r²SCAN single point, 11 runs (spin-polarised): from 16 s (8 atoms, 60 k-points) to 53 s (8 atoms, 256 k-points) on 4 vCPUs (Intel Xeon), summing to 4.7 min.", "r²SCAN single point, 6 runs (spin-polarised): from 9 s to 20 s (both of those: 16 atoms, 60 k-points, light settings) on 16 vCPUs (Intel Xeon), summing to 89 s.", "r²SCAN relaxation, 2 runs (spin-polarised, 6 steps): 13 s (8 atoms, 120 k-points) and 22 s (16 atoms, 60 k-points) on 16 vCPUs (Intel Xeon).", "r²SCAN single point with band energies, 2 runs (16 atoms, 144 k-points, spin-polarised): 20 s (bands at 20 k-points) and 36 s (bands at 122 k-points) on 16 vCPUs (Intel Xeon).", "Together these used 67 vCPU-minutes."]}}